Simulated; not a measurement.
{"formula": "Ag3Zn8Ga2", "space_group": "R-3m", "property": "relaxed structure and formation energy", "method": {"name": "r²SCAN", "program": "dft", "known_error": "On alloys and other crystals with few anions or none in our tests, it missed measured formation enthalpies by 0.05 eV per atom and volumes by 1.5% on average. Its competing phases and elements may have used any of our builds. Put on one zero, their energies agreed within 0.13 meV per atom in nine of ten, but about one magnetic run in fifty ended in another state."}, "notes": ["A learned potential took the relaxation's first steps, and DFT finished it. No distortion of lower symmetry was looked for, except any that an order of spins or orbitals brings, so the crystal may be unstable against one.", "The hull is built from a list of measured and predicted phases of these elements, in the same method. Most of those were relaxed by a learned potential and then loosely by DFT, which in a few left the potential's cell as it was.", "In our tests the cohesive energies of 22 transition metals missed by 0.4 eV per atom on average, and a compound carries its elements' errors in proportion.", "The states at the Fermi level are averaged over about 0.1 eV.", "A label such as Ag1 counts that element's sites, in the structure's order.", "The formation energy is relative to fcc Ag, hcp Zn and α-Ga.", "Our list of phases has no other structure of this formula, so none was compared."], "structure": {"cell": {"a": 5.049, "c": 28.525}, "sites": [["Ag", "3a", 0, 0, 0], ["Ag", "6c", 0, 0, 0.1825], ["Zn", "6c", 0, 0, 0.2732], ["Zn", "18h", 0.1658, 0.8342, 0.1015], ["Ga", "6c", 0, 0, 0.3575]], "relaxed_in": "r²SCAN", "before_relaxation": {"source": "a calculated one from the Alexandria database", "space_group": "R-3m", "cell": {"a": 5.136, "c": 28.863}, "sites": [["Ag", "3a", 0, 0, 0], ["Ag", "6c", 0, 0, 0.1824], ["Zn", "6c", 0, 0, 0.2732], ["Zn", "18h", 0.1661, 0.8339, 0.1017], ["Ga", "6c", 0, 0, 0.3571]]}}, "values": {"formation_energy_eV_per_atom": 0.069, "energy_above_hull_meV_per_atom": 105, "cohesive_energy_eV_per_atom": 1.94, "band_gap_eV": 0.0, "states_at_fermi_level_per_eV_per_atom": 0.28, "unenhanced_sommerfeld_coefficient_mJ_per_K2_per_mol_of_atoms": 0.65, "density_g_per_cm3": 7.8, "volume_Å3_per_atom": 16.15, "magnetic_order": "none", "dimensions_of_bonding": 3, "is_polar": false, "nearest_neighbours_Å": {"Zn–Ga": 2.41, "Zn–Zn": 2.51, "Ag–Zn": 2.59, "Ag–Ga": 3.0}, "neighbours": {"Ag1": "6 Ga at 3.00 Å and 12 Zn (6 at 3.24 and 6 at 3.38 Å)", "Ag2": "10 Zn (1 at 2.59, 3 at 2.73 and 6 at 2.89 Å) and 3 Ag at 3.05 Å", "Zn1": "4 Ga (1 at 2.41 and 3 at 3.09 Å), 4 Ag (1 at 2.59 and 3 at 3.38 Å) and 6 Zn at 2.79 Å", "Zn2": "6 Zn (2 at 2.51, 2 at 2.54 and 2 at 2.79 Å), 1 Ga at 2.65 Å and 4 Ag (1 at 2.73, 2 at 2.89 and 1 at 3.24 Å)", "Ga": "7 Zn (1 at 2.41, 3 at 2.65 and 3 at 3.09 Å) and 3 Ag at 3.00 Å"}, "shortest_distances_of_other_pairs_Å": {"Ga–Ga": 3.22}, "lowest_mixture_of_other_formulas": [{"formula": "AgZn2", "space_group": "Fd-3m", "share_of_atoms": 0.538, "formation_energy_eV_per_atom": -0.048, "structure_is_by_analogy": true}, {"formula": "AgZn5", "space_group": "P-62m", "share_of_atoms": 0.308, "formation_energy_eV_per_atom": -0.032, "structure_is_from": "OQMD"}, {"formula": "Ga", "share_of_atoms": 0.154}], "energy_above_that_mixture_meV_per_atom": 105}, "notes_on_the_results": {"notes": ["No lower state came from starting with parallel spins."]}, "run_times": {"relaxation_and_ground_state": ["The learned potential PET-MAD, first guess at the structure, which DFT may not use (13 atoms): 10 s on 4 vCPUs (Intel Xeon).", "r²SCAN single point, 5 runs (13 atoms): from 13 s (196 k-points, light settings) to 30 s (400 k-points) on 4 vCPUs (Intel Xeon), summing to 99 s.", "r²SCAN relaxation, 2 runs (13 atoms, 5 steps): 10 s (242 k-points) and 15 s (400 k-points) on 16 vCPUs (Intel Xeon).", "r²SCAN single point with band energies (13 atoms, 256 k-points, bands at 150 k-points): 12 s on 16 vCPUs (Intel Xeon).", "Together these used 17 vCPU-minutes."]}}